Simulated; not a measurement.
{"formula": "Ba2IrAu3Sn4", "space_group": "P-4m2", "property": "electric field gradients and quadrupole couplings", "method": {"name": "r²SCAN", "program": "dft", "known_error": "These runs use's own PAW data, which differ from the ground state's."}, "notes": ["The gradients are for atoms at rest. Vzz is the tensor's principal value of largest size. A coupling is the size of eQVzz/h, for the isotope's tabulated quadrupole moment Q (Stone, IAEA, INDC(NDS)-0833, 2021). A site's number counts its element's sites in the structure's order.", "Spin–orbit coupling is left out, which can move the gradients at and beside Ir, Au and Sn. In our tests it moved some heavy elements' by next to nothing, and Bi's in Bi₂Se₃ by over half."], "caution": "Some of these results are doubtful; see the notes after them.", "values": {"sites": {"Ba": {"Vzz_1e21_V_per_m2": -1.36, "asymmetry": 0.81, "isotope": "137Ba", "quadrupole_coupling_size_MHz": 7.75, "highest_NQR_line_MHz": 4.28}, "Ir": {"Vzz_1e21_V_per_m2": 3.65, "asymmetry": 0.0, "isotope": "191Ir", "quadrupole_coupling_size_MHz": 72.1, "highest_NQR_line_MHz": 36.0}, "Au1": {"Vzz_1e21_V_per_m2": 6.11, "asymmetry": 0.0, "Vzz_axis": "along c", "isotope": "197Au", "quadrupole_coupling_size_MHz": 80.8, "highest_NQR_line_MHz": 40.4}, "Au2": {"Vzz_1e21_V_per_m2": -2.38, "asymmetry": 0.89, "Vzz_axis": "along c (towards a neighbouring Sn)", "isotope": "197Au", "quadrupole_coupling_size_MHz": 31.4, "highest_NQR_line_MHz": 17.7}, "Sn1": {"Vzz_1e21_V_per_m2": -15.6, "asymmetry": 0.0}, "Sn2": {"Vzz_1e21_V_per_m2": -14.7, "asymmetry": 0.0}, "Sn3": {"Vzz_1e21_V_per_m2": -6.35, "asymmetry": 0.55}}}, "structure": {"cell": {"a": 4.785, "c": 11.17}, "sites": [["Ba", "2g", 0, 0.5, 0.2426], ["Ir", "1a", 0, 0, 0], ["Au", "1b", 0.5, 0.5, 0], ["Au", "2g", 0, 0.5, 0.6357], ["Sn", "1c", 0.5, 0.5, 0.5], ["Sn", "1d", 0, 0, 0.5], ["Sn", "2g", 0, 0.5, 0.8853]], "relaxed_in": "r²SCAN", "starting_structure": "a calculated one from the Alexandria database"}, "ground_state": {"method": "r²SCAN", "program": "dft", "energy_above_hull_meV_per_atom": 56, "magnetic_order": "none"}, "notes_on_the_results": {"notes": ["At Au1, a coarser mesh of k-points changes the gradient by 6%.", "At Au2, a coarser mesh of k-points changes the gradient by 23%.", "By Löwdin's projections in the DFT code, Au1's d orbitals hold 9.63 electrons, and dxy + dx²−y² − (dxz + dyz)/2 − dz² is −0.01, with z along the axis of Vzz; Au2's d orbitals hold 9.63 electrons, and dxy + dx²−y² − (dxz + dyz)/2 − dz² is −0.01, with z along the axis of Vzz. These counts move charge from anions to cations, so they compare only between sites with like neighbours, and to about 0.03 electron. A positive imbalance makes Vzz more positive, but uneven p orbitals, which aren't counted, often outweigh it.", "The gradient at Au1 and Au2 is less sure than the known error says. Those of linear gold(I) were 11 to 38% too small, and those of square-planar gold(III) up to 1.9 mm/s off, most of all where the measured one is near zero.", "The gradient at Ir is less sure than the known error says.", "At Ba, Ir, Sn1, Sn2 and Sn3, a coarser mesh of k-points may change the gradient by up to a quarter, or by 0.04 × 10²¹ V/m² where it is small.", "Where the asymmetry is near 1, Vzz's sign and axis say little."]}, "run_times": {"this_property": ["r²SCAN single point with electric field gradients (10 atoms, 1,440 k-points): 2.3 min on 4 vCPUs (Intel Xeon).", "r²SCAN single point with electric field gradients on a coarser k-mesh as a check (10 atoms, 726 k-points): 61 s on 4 vCPUs (Intel Xeon).", "r²SCAN single point (10 atoms, 384 k-points): 65 s on 4 vCPUs (Intel Xeon).", "Together these used 18 vCPU-minutes."]}}